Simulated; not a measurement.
{"formula": "Mg4NiPd2", "space_group": "R-3m", "property": "Bader charges", "method": {"name": "r²SCAN, with Bader's analysis of the density", "program": "our DFT code", "known_error": "In our tests on over 100 crystals, our DFT code's and VASP's mean charges of an element differed by 0.01 e in the median, and by about 0.3 e at most, in perchlorates, where our DFT code's match a calculation with all the electrons."}, "notes": ["Sites are numbered by element in the order of the structure's list, and are given only where an element's atoms differ by 0.05 e or more.", "A Bader charge is not an oxidation state: in a salt it's usually smaller, and in an alloy it also counts how the atoms share the space.", "Our own script averages the atoms' charges, and gives any maximum of the density on a bond between two like atoms of a non-metal or metalloid to those atoms.", "Electrons between the atoms, as in an electride, count as an atom's unless the density has a maximum there."], "values": {"mean_charges_e": {"Mg": 1.52, "Ni": -1.13, "Pd": -2.47}, "charges_of_unlike_sites_e": {"Mg1": 1.49, "Mg2": 1.55}, "mean_basin_volumes_Å3": {"Mg": 6.6, "Ni": 20.7, "Pd": 36.4}}, "structure": {"cell": {"a": 4.425, "c": 21.197}, "sites": [["Mg", "6c", 0, 0, 0.1269], ["Mg", "6c", 0, 0, 0.3795], ["Ni", "3a", 0, 0, 0], ["Pd", "6c", 0, 0, 0.2559]], "relaxed_in": "r²SCAN", "starting_structure": "a calculated one from the Alexandria database"}, "ground_state": {"method": "r²SCAN", "program": "our DFT code", "energy_above_hull_meV_per_atom": 83, "magnetic_order": "none"}, "run_times": {"this_property": ["Our DFT code, r²SCAN single point with Bader charges (7 atoms, 864 k-points): 19 s on 4 vCPUs (AMD EPYC)."]}}